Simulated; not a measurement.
{"formula": "Mn2Ge", "space_group": "P6_3/mmc", "property": "core-level shift in X-ray photoemission", "of": {"line": "Mn 2p", "reference": "ferromagnetic MnP, in space group 62"}, "method": {"name": "r²SCAN without spin–orbit coupling, with a core electron lifted to the Fermi level on one atom in a supercell of 48 atoms, and the valence electrons relaxed (ΔSCF). Our own script subtracts the reference crystal's result", "program": "VASP 6.6.1", "known_error": "Our only tests on magnets were ten lines of Fe, Co, Ni, NiO, Co₃Sn₂S₂, CuBi₂O₄ and VN (to which r²SCAN gives moments), of which divalent Cu's lay 1.5 eV below the measured one, and the others from 0.7 below to 0.4 above, while in ionic oxides without moments most lines were about 1 eV too high."}, "notes": ["The sites of Mn are numbered as the structure lists them, and a value without a site is the mean over its atoms.", "A positive shift is a higher binding energy than the reference's. The initial-state part is from the level's depth in the ground state, and the screening part is positive where the hole is screened less well than in the reference. Satellites, vibrations and surfaces are left out.", "The level's depth is from the crystal's own cell, and the screening part from two runs of the supercell with the same settings, with the hole and without. There the hole's atom is a species of its own, and the others may have softer PAW files.", "The reference was calculated at its measured structure.", "The remaining notes are on the crystal's structure and ground state.", "A real form can lie above another if it is made at high pressure or temperature. DFT can also misrank two forms, as r²SCAN puts rutile above anatase, and hcp Co above bcc.", "A non-collinear magnetic order, of which none was calculated, may be lower.", "r²SCAN can give a metal moments that are too large, or that the real one lacks, and can choose the wrong order.", "r²SCAN's large moments on Mn made several metals' volumes over 5% too large in our tests."], "caution": "The crystal's structure or ground state is in some doubt; see the notes after the results.", "structure": {"cell": {"a": 4.326, "c": 5.338}, "sites": [["Mn", "2a", 0, 0, 0], ["Mn", "2c", "1/3", "2/3", 0.25], ["Ge", "2d", "1/3", "2/3", 0.75]], "relaxed_in": "r²SCAN", "starting_structure": "a calculated one from the Materials Project"}, "values": {"binding_energy_from_the_fermi_level_eV": 638.58, "binding_energy_shift_eV": -0.12, "initial_state_part_eV": -0.43, "screening_part_eV": 0.31, "binding_energy_from_the_fermi_level_by_site_eV": {"Mn1": 638.45, "Mn2": 638.71}, "binding_energy_shift_by_site_eV": {"Mn1": -0.25, "Mn2": 0.01}, "initial_state_part_by_site_eV": {"Mn1": -0.52, "Mn2": -0.34}, "screening_part_by_site_eV": {"Mn1": 0.27, "Mn2": 0.35}, "counted_from": "the Fermi level", "reference_counted_from": "the Fermi level"}, "ground_state": {"method": "r²SCAN", "program": "our DFT code", "energy_above_hull_meV_per_atom": 29, "magnetic_order": "antiferromagnetic"}, "notes_on_the_results": {"notes": ["The spins were started in the crystal's antiferromagnetic order. The calculated moment on Mn, if it is real, would split the line into a multiplet. That is left out, since the level is averaged over both spins, so a spectrum's tallest peak may lie elsewhere. The hole changes its atom's valence moment from 3.7 to 2.8 μB at Mn1 and from 3.4 to 2.6 μB at Mn2. A real line then has satellites, and this is the energy of its best screened part.", "In the reference, the hole changes its atom's moment from 1.9 to 0.3 μB, which is part of the screening there.", "The remaining notes are on the crystal's structure and ground state.", "Another structure of this formula, one built by analogy with a form of Ni₂Ge, in space group Pnma, lies 15 meV per atom below the crystal.", "In its magnetic order, a distortion strains the crystal by up to 0.6% and shifts atoms by up to 0.03 Å, which is averaged out in the structure that is given."]}, "run_times": {"this_property": ["VASP, r²SCAN ground state with its core levels, 2 runs (spin-polarised): 4.5 min (8 atoms, 896 k-points) and 14 min (12 atoms, 504 k-points) on 16 vCPUs (Intel Xeon).", "VASP, r²SCAN ΔSCF core-level binding energy from a ground state and a core-hole run, 3 runs (spin-polarised): from 25 min (48 atoms, 32 k-points) to 39 min (32 atoms, 4×4×4 k-mesh) on 16 vCPUs, summing to 94 min.", "Together these used 30 vCPU-hours.", "Its runs, timed or not, include those on its reference."]}}